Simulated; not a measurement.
{"material": "amorphous C₄₈Si₂₄H₁₇N₁₁ at 2.018 g/cm³", "nominal_atomic_percent": {"C": 48.0, "H": 17.0, "N": 11.0, "Si": 24.0}, "how_its_cells_were_made": "Learned potentials (NEPs) cooled 6 melts of about 114 atoms (starting temperature 3800 to 4000 K) at 8.4 to 35 K/ps, at the stated density. Of several coolings of each, the amorphous one of lowest energy was annealed by the learned potential PET-MAD. The amorphous ones were 5 from NEP89. VASP, in r²SCAN+rVV10 without spin, then relaxed each glass's atoms at 0 K. Springs hindered gas molecules from forming while it was hot. The density is an input. So fast a quench leaves far more dangling bonds than a real film has, and the composition may really crystallise or unmix.", "remarks": ["Some of these results are doubtful; see the notes after them."], "cell": "Number 4 of 5. One cell's values scatter about the glass's.", "atoms_in_the_cell": {"C": 54, "H": 19, "N": 13, "Si": 27}, "structure": {"method": "A learned potential's quench, last relaxed in r²SCAN+rVV10 by our DFT code.", "cubic_cell_side_angstrom": 10.979, "positions_angstrom": {"C": [[2.01, 1.9, 4.28], [10.69, 2.98, 6.25], [9.01, 9.29, 3.87], [0.87, 4.68, 7.76], [0.19, 5.88, 9.85], [5.52, 2.5, 6.66], [3.52, 1.16, 7.66], [10.7, 3.73, 7.64], [3.97, 5.82, 6.9], [1.55, 7.7, 10.79], [10.31, 0.1, 7.68], [2.61, 3.29, 4.36], [3.94, 3.49, 4.77], [10.13, 1.24, 3.52], [6.16, 6.96, 7.06], [0.44, 4.11, 3.52], [4.64, 2.37, 5.45], [0.34, 6.98, 10.73], [8.31, 2.99, 2.99], [2.55, 7.41, 9.87], [3.51, 6.55, 7.96], [9.87, 6.68, 2.5], [4.74, 8.84, 10.49], [9.06, 1.86, 2.67], [5.31, 5.99, 6.42], [4.56, 4.73, 4.55], [4.63, 8.82, 0.89], [2.13, 0.79, 7.34], [2.33, 6.45, 8.82], [7.03, 6.84, 2.69], [3.84, 5.74, 3.88], [10.6, 10.94, 6.16], [5.67, 4.97, 10.83], [7.12, 0.7, 4.53], [6.4, 9.01, 8.6], [5.87, 9.46, 9.79], [2.52, 5.57, 3.51], [4.36, 7.58, 8.49], [7.6, 9.65, 7.96], [6.64, 5.86, 1.99], [6.3, 4.78, 1.23], [5.49, 0.65, 1.6], [1.88, 4.37, 3.79], [5.73, 5.19, 5.33], [2.05, 10.19, 4.29], [8.7, 4.1, 3.89], [8.23, 9.03, 6.89], [5.67, 7.85, 8.01], [3.85, 8.06, 9.67], [1.15, 5.62, 8.79], [7.9, 1.31, 5.48], [5.62, 1.71, 2.44], [5.7, 3.76, 9.84], [4.34, 1.85, 6.83]], "H": [[4.34, 6.69, 3.72], [3.87, 0.98, 8.67], [4.62, 5.26, 10.97], [6.39, 10.26, 10.3], [1.67, 8.49, 0.54], [1.57, 4.67, 6.93], [10.67, 3.02, 8.48], [2.76, 1.3, 3.75], [4.47, 9.23, 5.29], [5.01, 2.98, 10.19], [6.16, 5.82, 10.34], [5.81, 0.77, 0.56], [7.56, 7.93, 0.31], [1.54, 1.74, 7.48], [3.39, 5.0, 6.5], [1.97, 6.38, 3.04], [5.29, 4.1, 8.89], [0.75, 2.76, 6.02], [3.89, 8.11, 1.26]], "N": [[10.32, 10.19, 1.35], [10.61, 1.8, 0.07], [1.17, 9.88, 3.43], [8.36, 6.62, 5.1], [7.66, 2.47, 0.34], [8.48, 8.31, 0.47], [10.06, 4.04, 0.98], [1.15, 10.68, 10.09], [8.54, 4.34, 9.44], [9.06, 10.81, 10.26], [7.78, 1.8, 8.46], [7.95, 4.04, 6.63], [9.2, 6.35, 7.45]], "Si": [[9.59, 5.13, 10.56], [8.65, 0.18, 8.61], [9.77, 1.43, 5.4], [10.72, 0.1, 10.88], [5.31, 9.86, 2.23], [4.01, 10.05, 4.13], [0.79, 2.99, 0.7], [9.7, 7.12, 0.75], [7.42, 3.01, 9.71], [10.05, 4.92, 2.56], [5.3, 1.11, 4.23], [10.47, 10.31, 3.05], [7.9, 7.26, 6.71], [10.3, 4.24, 4.97], [0.64, 2.27, 3.06], [7.3, 2.41, 6.88], [9.26, 2.37, 0.92], [9.03, 4.68, 7.82], [1.47, 0.47, 5.62], [7.58, 4.94, 5.11], [7.58, 10.36, 3.1], [8.67, 9.98, 0.78], [6.81, 3.07, 1.78], [0.89, 0.01, 8.52], [9.61, 9.38, 5.69], [8.57, 7.45, 3.49], [10.13, 6.56, 5.9]]}}, "density": {"method": "It's an input.", "g_per_cm3": 2.02}, "pressure": {"method": "The static pressure at that density, in r²SCAN+rVV10 by our DFT code.", "known_error": "It was within 1.5 GPa of VASP's in 19 films. It depends on the quench, and isn't a prediction of a deposited film's stress.", "gpa": -1.8}, "thermal_conductivity": {"method": "Calculated by the harmonic theory of Allen and Feldman, in r²SCAN+rVV10 without spin, by our plane-wave PAW DFT code. That relaxed the cell's atoms again at its volume, to 0.003 eV/Å, and found its force constants by perturbation theory, at 500 eV and the k-point (¼, ¼, ¼). They were interpolated to 4×4×4 wavevectors. The long-ranged forces of the Born charges are left out in this cell, where the filled and empty levels at that k-point, which may be a defect's, lie within 0.5 eV, and the levels there are smeared by 0.05 eV. A mode's diffusivity sums its couplings to the others by the heat flux, and we gave that sum's delta function a Gaussian's standard deviation of 1.9 meV, which is four spacings of the lower half of the modes. The modes have Bose–Einstein statistics, and the structure is frozen at every temperature. Anharmonicity, the long free paths of sound waves, any electrons' heat and a film's interfaces are left out.", "known_error": "It failed its check, and can read far too low. For 17 films of silicon nitride, silicon and carbon at room temperature, it gave a median 0.7 of the measured value, and 0.4 to 1.0 for eight in ten. It told them apart no better than one constant does. Hydrogenated silicon came out at a third of the measured value, and a bulk diamond-like carbon at under a tenth. Three carbon films read 0.8 to 1.5 at room temperature, and 0.4 to 0.9 at 100 K.", "at_300_k_w_per_m_k": 0.782, "along_x_y_and_z_at_300_k_w_per_m_k": [0.872, 0.634, 0.84], "by_temperature_w_per_m_k": {"100 K": 0.335, "150 K": 0.509, "200 K": 0.634, "250 K": 0.72, "300 K": 0.782, "400 K": 0.859, "500 K": 0.903, "600 K": 0.93}}, "notes_on_the_results": {"remarks": ["1 of the 6 melts ended with crystallites or stacked layers, and is left out."]}, "run_times": ["r²SCAN+rVV10 relaxation, perturbation theory and Allen–Feldman sums in our DFT code (113 atoms): 543 s on 16 vCPUs (AMD EPYC)."]}